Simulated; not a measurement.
{"formula": "K2ZrSi3O9·H2O", "space_group": "P2_12_12_1", "property": "band gap under pressure", "method": {"name": "r²SCAN, from cells of slightly less and more volume with the shape and atoms relaxed, at 0 K", "program": "dft", "known_error": "In our tests of r²SCAN on nine mostly stiff crystals without moments, the gap's dE/d ln V was on average 1.0 eV from the measured one and its dE/dP 7 meV per GPa, though a soft crystal's error per GPa can be many times that."}, "notes": ["The remaining notes are on the crystal's structure and ground state.", "The gap in r²SCAN is typically 20 to 30% too narrow, by our tests."], "values": {"gap_slope_with_pressure_meV_per_GPa": 93.4, "gap_slope_with_log_volume_eV": -4.28, "least_direct_gap_slope_with_log_volume_eV": -4.1, "hydrostatic_bulk_modulus_GPa": 45.8}, "structure": {"cell": {"a": 7.187, "b": 10.27, "c": 13.339}, "sites": [["K", "4a", 0.134, 0.2183, 0.3682], ["K", "4a", 0.2155, 0.072, 0.0778], ["Zr", "4a", 0.2387, 0.5507, 0.2922], ["H", "4a", 0.0394, 0.1545, 0.6193], ["H", "4a", 0.1709, 0.2683, 0.593], ["Si", "4a", -0.0006, 0.177, 0.8282], ["Si", "4a", 0.0875, 0.865, 0.3344], ["Si", "4a", 0.2275, 0.4693, 0.0498], ["O", "4a", 0.0066, 0.9463, 0.2409], ["O", "4a", 0.0131, 0.414, 0.0609], ["O", "4a", 0.0365, 0.3302, 0.8157], ["O", "4a", 0.0638, 0.7107, 0.3166], ["O", "4a", 0.097, 0.616, 0.7702], ["O", "4a", 0.1289, 0.1828, 0.5684], ["O", "4a", 0.1372, 0.656, 0.575], ["O", "4a", 0.1931, 0.0993, 0.8549], ["O", "4a", 0.226, 0.4824, 0.4387], ["O", "4a", 0.2459, 0.4196, 0.6347]], "relaxed_in": "r²SCAN", "starting_structure": "a calculated one from the Materials Project"}, "ground_state": {"method": "r²SCAN", "program": "dft", "energy_above_hull_meV_per_atom": 0, "band_gap_eV": 5.73, "magnetic_order": "none"}, "notes_on_the_results": {"notes": ["With 2% less and more volume (steps of 0.02 in ln V), and the shape and atoms relaxed, the pressure changes by +0.96 and −0.87 GPa, which is a bulk modulus of 45.8 GPa. Each 1% of volume changes a by 0.35%, b by 0.46% and c by 0.20%.", "The r²SCAN gap changes by +85 meV when squeezed and by −86 meV when stretched, so dE/d ln V is −4.28 eV and dE/dP is 93.4 meV per GPa.", "The least direct gap changes by +82 meV when squeezed and by −82 meV when stretched, so its dE/d ln V is −4.10 eV and its dE/dP is 89.5 meV per GPa."]}, "run_times": {"this_property": ["r²SCAN relaxation in a fixed cell, 6 runs (72 atoms, 54 k-points): from 2.1 min (4 steps) to 3.0 min (7 steps) on 16 vCPUs (Intel Xeon), summing to 16 min.", "r²SCAN single point with band energies, 3 runs (72 atoms, 12 k-points, bands at 22 k-points): 46 to 68 s each on 16 vCPUs (Intel Xeon), summing to 2.9 min.", "Together these used 5.0 vCPU-hours."]}}